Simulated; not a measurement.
{"formula": "In0.369Ga0.631P", "space_group": "F-43m", "property": "random alloy", "of": {"alloy": "In1-xGaxP", "x": 0.631}, "method": {"name": "r²SCAN+rVV10 on a special quasirandom cell of 130 atoms, at 0 K and without the entropy of mixing; the gap is HSE06's without spin–orbit coupling, self-consistent on one k-point, plus what a dense mesh adds in the end members, and with degenerate band edges averaged", "program": "The DFT code, and icet 4.0 for the arrangement", "known_error": "In our tests on 14 alloys of tetrahedral semiconductors, the gap (with spin–orbit coupling, where that was calculated) was on average 0.2 eV narrower than the measured one (mostly at low temperature); outside the nitrides the bowing was on average 0.1 eV off, and usually too small; and six alloys' interaction parameters lay on average 0.03 eV from those fitted to phase diagrams, usually above."}, "notes": ["A point with no name holds a band edge of an end member, and in the alloy may lie on a valley's slope.", "The gap with spin–orbit coupling is HSE06's, less the 0.03 eV that the coupling takes from the end members' gaps in r²SCAN+rVV10, in proportion.", "The distances are means over each shared site's 4 nearest atoms.", "Our list of phases has no other structure of this formula, so none was compared.", "Coordinates of k are in the reciprocal axes of the conventional cell."], "structure": {"cell": {"a": 5.6}, "sites": [[{"In": 0.369, "Ga": 0.631}, "4a", 0, 0, 0], ["P", "4c", 0.25, 0.25, 0.25]], "relaxed_in": "r²SCAN+rVV10", "starting_structure": "one between the relaxed InP and GaP, both begun in the structure of InP, which is a measured one from the Crystallography Open Database"}, "values": {"band_gap_eV": 2.16, "band_gap_with_spin_orbit_eV": 2.13, "gap_type": "direct", "valence_top_at": "Γ", "conduction_bottom_at": "Γ", "gaps_to_the_conduction_edge_at_other_points_eV": {"near k = (0.85, 0, 0)": 2.3, "L": 2.35, "near k = (0.39, 0.39, 0.39)": 2.41}, "bowing_at_this_x_eV": 0.73, "end_members_gaps_in_this_structure_eV": {"InP": 1.42, "GaP": 2.25}, "mixing_energy_meV_per_atom": 20.8, "interaction_parameter_eV_per_shared_site": 0.179, "formation_energy_eV_per_atom": -0.434, "density_g_per_cm3": 4.44, "volume_Å3_per_atom": 21.95, "volume_above_vegards_law_percent": -0.1, "mean_nearest_neighbour_distances_Å": {"In–P": 2.52, "Ga–P": 2.37}}, "ground_state": {"method": "r²SCAN+rVV10", "program": "dft", "energy_above_hull_meV_per_atom": 21}, "notes_on_the_results": {"notes": ["The bowing is of the gap at Γ, which is 1.42 eV in InP and 2.87 in GaP.", "The structure is the supercell's average, in InP's symmetry, and the atoms lie up to 0.24 Å from its sites. A learned potential took the relaxation's first steps, and DFT finished it.", "The formation energy is relative to α-Ga, fcc In and black P (measured enthalpies start from red P or else from white P, which lies higher)."]}, "run_times": {"this_property": ["r²SCAN+rVV10 single point, 6 runs (2 atoms): from 2 s (9×9×9 k-mesh) to 16 s (520 k-points) on 4 vCPUs, summing to 41 s.", "r²SCAN+rVV10 relaxation, 2 runs (2 atoms, 6×6×6 k-mesh, 4 steps): 4 to 5 s each on 4 vCPUs.", "r²SCAN+rVV10 relaxation (130 atoms, 2×2×2 k-mesh, 4 steps): 13 min on 16 vCPUs (AMD EPYC).", "r²SCAN+rVV10 single point with band energies, 7 runs (2 atoms): from 2 s (6×6×6 k-mesh, bands at 45 k-points) to 9 s (65 k-points, bands at 5 k-points) on 4 vCPUs, summing to 29 s.", "r²SCAN+rVV10 single point with band energies (130 atoms, 1 k-point, bands at 16 k-points): 28 min on 16 vCPUs (Intel Xeon).", "The learned potential PET-MAD, relaxations of the shaken end members, with the choice of their supercell (130 atoms): 2.2 min on 4 vCPUs (AMD EPYC).", "HSE06 single point with band energies, 4 runs (2 atoms, bands at 5 k-points): from 7 s (6×6×6 k-mesh) to 34 s (7×7×7 k-mesh) on 16 vCPUs (AMD EPYC), summing to 81 s.", "icet and the learned potential PET-MAD, search for a special quasirandom structure, and its relaxation to start DFT from (130 atoms): 70 s on 4 vCPUs (AMD EPYC).", "r²SCAN+rVV10+SOC single point with band energies, 2 runs (2 atoms, 65 k-points, bands at 5 k-points): 17 to 19 s each on 4 vCPUs (Intel Xeon).", "HSE06 single point with unfolded bands (130 atoms, 1 k-point, bands at 5 k-points): 2.7 h on 32 vCPUs (Intel Xeon).", "Together these used 98 vCPU-hours.", "Its runs, timed or not, include those on its pure end members."]}}